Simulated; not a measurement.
{"material": "amorphous Zn₅₂In₂₅Sn₂₃ oxide", "family": "amorphous oxide semiconductors", "design": {"base": "Zn", "second": "In", "second_percent": 25, "third": "Sn", "third_percent": 23, "fourth": null, "fourth_percent": 0}, "nominal_atomic_percent": {"In": 10.62, "O": 57.54, "Sn": 9.77, "Zn": 22.08}, "method": "One cell of this glass, which learned potentials quenched from the melt and DFT then relaxed. One cell's values scatter about the glass's. Springs kept the hot anions from pairing. So fast a quench leaves more disorder than a real glass has, and the composition may really crystallise or unmix. VASP then calculated the cells in r²SCAN+rVV10 at one k-point, without spin. A cell counts as relaxed if no force is over 0.15 eV/Å. A learned potential proposes how the ions follow a strain or a field, and directions in which it slides are pinned. That can leave one cell's modulus a fifth too high. The moduli are Voigt's averages, an upper bound. Neighbours are counted within 1.32 times the cation's usual distance to its three nearest anions, and their means are over the cations. The mean bond length averages each kind of bond's median. The formation energy is from the elements' crystals and molecules, whose runs had their own cutoff and k-meshes, with no correction. The electrons' responses are plain r²SCAN's. ε∞ is from our DFT code, by perturbation theory on a 3×3×3 mesh, with the cells as VASP had relaxed them. The ions' part of κ is VASP's, with Born charges from a finite field at one k-point. The spectrum is VASP's, of independent electrons on a 3×3×3 mesh, with the empty bands raised by HSE06's shift. Tauc's line is fitted where α is 30,000 to 200,000 per cm, and no gap is given where it ends well below the cells' lowest transitions. The index is at 633 nm, from our DFT code's ε∞, with that spectrum's dispersion.", "check_against_measurements": {"summary": "Against measurements on dense films and bulk glasses of oxides and oxynitrides, this method's mean error, and its root-mean-square error in a change, were: density 1% low and 5% (45 cases); Young's modulus 18% low and 21% (29 cases); index 1% high and 3% (34 cases); dielectric constant κ 3% low and 37% (76 cases); Tauc gap 13% low and 23% (31 cases, and 1 with no value). Over amorphous materials of all sorts, they were 1% high and 2% for 50 bond lengths, and 1% high and 13% for 53 coordination numbers. No formation energy or thermal conductivity was compared. Those cases had ε∞ from VASP's finite field at one k-point, so the index and κ with our DFT code's ε∞ haven't been compared with measurements.", "properties": {"density": {"bar": "met", "least_change_taken_as_resolved": "12%"}, "Young's modulus": {"bar": "missed, with an error in a change of 21% (23% among films), against a bar of 11% and 64% for predicting no change", "least_change_taken_as_resolved": "26%"}, "refractive index": {"bar": "missed, with an error in a change of 4.1% among films, against a bar of 3.5% and 19% for predicting no change", "least_change_taken_as_resolved": "7%"}, "dielectric constant κ": {"bar": "missed, with an error in a change of 37% (45% among films), against a bar of 15% and 90% for predicting no change", "least_change_taken_as_resolved": "57%"}, "mean bond length": {"bar": "missed, with an error in a change of 2.7% among films, against a bar of 2% and 22% for predicting no change", "least_change_taken_as_resolved": "4%"}, "mean coordination number": {"bar": "missed, with an error in a change of 13% (15% among films), against a bar of 10% and 69% for predicting no change", "least_change_taken_as_resolved": "17%"}}}, "atoms_in_the_cell": {"In": 10, "O": 57, "Sn": 10, "Zn": 22}, "density_g_per_cm3": 6.124, "youngs_modulus_gpa": 98.611, "mean_coordination": 4.881, "mean_bond_length_angstrom": 2.048, "formation_energy_ev_per_atom": -1.654, "static_dielectric_constant": 14.337, "refractive_index": 2.157, "bulk_modulus_gpa": 93.207, "shear_modulus_gpa": 37.249, "electronic_dielectric_constant": 4.337, "hse06_gap_between_levels_at_gamma_ev": 2.255, "failures": [], "structure_from_the_learned_potential": {"cubic_cell_side_angstrom": 10.851, "positions_angstrom": {"In": [[6.704, 10.167, 9.596], [9.795, 3.371, 1.539], [4.737, 4.269, 10.424], [0.105, 9.091, 3.807], [7.001, 4.021, 2.401], [7.943, 3.679, 9.331], [3.331, 1.046, 9.558], [6.668, 6.773, 10.594], [2.035, 5.814, 5.338], [3.592, 9.257, 0.306]], "O": [[4.031, 9.509, 5.536], [3.839, 6.045, 4.171], [0.467, 7.421, 5.001], [1.114, 5.555, 3.182], [3.353, 8.472, 9.209], [9.828, 10.268, 2.277], [5.923, 6.019, 6.195], [7.863, 8.129, 2.607], [6.661, 8.761, 6.073], [10.782, 4.575, 5.372], [0.084, 0.948, 8.666], [6.455, 8.176, 9.098], [8.714, 7.003, 0.022], [6.537, 1.147, 6.51], [8.336, 10.092, 8.136], [1.15, 1.622, 5.314], [3.268, 7.192, 6.658], [4.865, 10.75, 10.171], [3.245, 4.03, 5.895], [8.811, 1.684, 5.275], [10.095, 9.738, 10.505], [10.006, 4.279, 9.205], [7.259, 1.853, 2.452], [1.296, 3.171, 7.88], [8.121, 3.925, 7.164], [7.529, 1.575, 9.332], [2.705, 7.819, 1.726], [4.518, 2.74, 8.839], [2.283, 2.566, 10.524], [6.367, 5.057, 9.464], [9.115, 6.86, 7.796], [2.136, 2.675, 3.134], [10.558, 7.56, 2.194], [10.285, 1.782, 0.214], [8.067, 3.891, 0.557], [2.872, 0.409, 7.673], [4.33, 1.157, 4.254], [9.333, 9.955, 4.894], [1.103, 8.677, 7.793], [6.267, 3.685, 4.317], [5.265, 8.033, 3.561], [1.043, 5.962, 7.364], [7.463, 9.888, 0.683], [10.177, 1.947, 3.061], [0.889, 6.857, 10.218], [4.517, 2.918, 1.248], [5.279, 7.977, 0.891], [6.871, 10.425, 3.821], [1.666, 10.22, 3.159], [8.647, 6.721, 5.037], [1.949, 10.572, 10.738], [3.328, 5.242, 9.153], [4.554, 10.403, 2.045], [0.706, 4.307, 0.809], [3.137, 5.355, 1.152], [8.994, 4.602, 3.028], [5.809, 5.505, 1.462]], "Sn": [[1.26, 6.404, 1.314], [0.479, 2.785, 9.668], [6.237, 9.293, 2.23], [10.105, 5.949, 3.958], [4.978, 7.665, 5.6], [2.328, 6.903, 8.611], [8.573, 0.672, 3.463], [4.344, 6.674, 2.31], [2.548, 3.465, 1.465], [9.115, 8.655, 1.084]], "Zn": [[4.951, 4.682, 5.187], [9.946, 6.363, 9.53], [10.596, 4.462, 7.296], [8.393, 0.18, 6.491], [2.975, 9.371, 7.273], [3.151, 3.87, 7.813], [7.304, 2.877, 5.703], [0.306, 0.107, 0.908], [1.222, 1.232, 7.124], [10.424, 2.759, 4.927], [7.813, 5.729, 6.516], [0.789, 9.809, 9.266], [7.939, 8.489, 4.588], [10.663, 7.558, 6.858], [5.54, 10.83, 5.383], [3.009, 2.371, 4.92], [9.223, 0.476, 9.484], [5.283, 1.489, 2.539], [7.711, 8.222, 7.663], [3.486, 10.234, 3.741], [5.988, 1.833, 8.133], [1.062, 1.119, 3.399]]}}, "structure_relaxed_by_dft": {"cubic_cell_side_angstrom": 10.831, "positions_angstrom": {"In": [[6.698, 10.173, 9.58], [9.763, 3.354, 1.536], [4.722, 4.27, 10.406], [0.112, 9.07, 3.788], [6.973, 4.003, 2.386], [7.92, 3.676, 9.307], [3.316, 1.048, 9.537], [6.651, 6.761, 10.568], [2.022, 5.779, 5.326], [3.583, 9.244, 0.311]], "O": [[4.013, 9.485, 5.533], [3.825, 6.014, 4.152], [0.479, 7.406, 4.979], [1.112, 5.53, 3.156], [3.345, 8.467, 9.188], [9.808, 10.244, 2.275], [5.919, 6.001, 6.183], [7.851, 8.103, 2.601], [6.641, 8.751, 6.068], [10.771, 4.578, 5.354], [0.092, 0.947, 8.664], [6.45, 8.179, 9.089], [8.692, 6.991, 0.015], [6.534, 1.137, 6.512], [8.338, 10.087, 8.135], [1.147, 1.601, 5.299], [3.263, 7.149, 6.643], [4.85, 10.731, 10.145], [3.237, 4.015, 5.889], [8.805, 1.683, 5.263], [10.08, 9.714, 10.485], [9.973, 4.287, 9.201], [7.259, 1.842, 2.431], [1.276, 3.176, 7.867], [8.147, 3.914, 7.144], [7.496, 1.579, 9.343], [2.691, 7.805, 1.727], [4.498, 2.747, 8.832], [2.268, 2.544, 10.527], [6.349, 5.053, 9.425], [9.096, 6.849, 7.77], [2.152, 2.673, 3.148], [10.533, 7.535, 2.178], [10.253, 1.77, 0.21], [8.042, 3.892, 0.548], [2.879, 0.44, 7.639], [4.335, 1.145, 4.257], [9.333, 9.927, 4.898], [1.095, 8.68, 7.761], [6.252, 3.658, 4.304], [5.262, 8.007, 3.562], [1.027, 5.954, 7.349], [7.446, 9.871, 0.685], [10.178, 1.941, 3.051], [0.892, 6.852, 10.192], [4.517, 2.909, 1.251], [5.261, 7.962, 0.889], [6.87, 10.401, 3.819], [1.672, 10.189, 3.124], [8.635, 6.708, 5.023], [1.949, 10.553, 10.718], [3.305, 5.239, 9.151], [4.547, 10.387, 2.04], [0.695, 4.29, 0.795], [3.131, 5.342, 1.143], [8.966, 4.586, 3.026], [5.798, 5.494, 1.458]], "Sn": [[1.257, 6.39, 1.299], [0.475, 2.804, 9.661], [6.227, 9.273, 2.229], [10.086, 5.94, 3.932], [4.964, 7.646, 5.599], [2.324, 6.896, 8.581], [8.568, 0.67, 3.457], [4.333, 6.66, 2.303], [2.542, 3.456, 1.472], [9.096, 8.641, 1.076]], "Zn": [[4.943, 4.661, 5.177], [9.929, 6.357, 9.508], [10.534, 4.468, 7.282], [8.413, 0.176, 6.484], [2.965, 9.377, 7.256], [3.131, 3.864, 7.804], [7.293, 2.864, 5.697], [0.314, 0.105, 0.908], [1.199, 1.236, 7.112], [10.42, 2.764, 4.904], [7.804, 5.722, 6.508], [0.78, 9.798, 9.242], [7.923, 8.475, 4.586], [10.641, 7.559, 6.826], [5.544, 10.794, 5.387], [3.014, 2.342, 4.943], [9.208, 0.504, 9.501], [5.273, 1.482, 2.529], [7.71, 8.225, 7.656], [3.484, 10.213, 3.735], [5.956, 1.822, 8.126], [1.082, 1.11, 3.389]]}}, "run_times": ["r²SCAN response to a field in our DFT code, 4 runs (99 to 101 atoms): 28 to 29 s each on one H100."]}